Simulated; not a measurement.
{"formula": "Ga3O3(PO4)", "space_group": "R3m", "property": "Seebeck coefficient against doping and temperature", "of": {"carriers": "holes"}, "method": {"name": "Boltzmann equation at a constant relaxation time, on HSE06's bands with spin–orbit coupling, as our own script fitted them to its levels and r²SCAN's", "program": "The DFT code and BoltzTraP2 26.3.1"}, "notes": ["BoltzTraP2 interpolated the bands from 146 k-points that symmetry leaves distinct, and misses further points near the edges by about 1 meV.", "Each mass is that of one parabolic band with as many holes and the same conductivity or Seebeck coefficient.", "The values without an axis are for grains of all orientations side by side.", "While one sign of carrier conducts, the coefficient depends on how the relaxation time changes with energy, and not on its length. The second set of values has scattering in proportion to the density of states, which in doped crystals missed measurements by more, nearly always falling short, and sometimes had the wrong sign.", "Doping only moves the Fermi level in the static crystal's bands, which is crude at 10²¹ per cm³. Phonon drag and polarons are left out, and whether the crystal can be so doped or so heated isn't calculated.", "The remaining notes are on the crystal's structure and ground state.", "The gap in r²SCAN is typically 20 to 30% too narrow, by our tests."], "caution": "Some of these results are doubtful; see the notes after them.", "structure": {"cell": {"a": 7.904, "c": 6.739}, "sites": [["Ga", "9b", 0.1299, 0.8701, 0], ["P", "3a", 0, 0, 0.5894], ["O", "3a", 0, 0, 0.8238], ["O", "9b", 0.207, 0.793, 0.772], ["O", "9b", 0.2265, 0.7735, 0.1965]], "relaxed_in": "r²SCAN", "starting_structure": "a measured one from the Crystallography Open Database"}, "values": {"net_doping_per_cm3": [1e+18, 1e+19, 1e+20, 1e+21], "seebeck_coefficient_microvolt_per_K": {"300 K": [750, 552, 354, 164], "600 K": [825, 626, 428, 233], "900 K": [865, 667, 468, 271]}, "seebeck_coefficient_with_scattering_by_density_of_states_microvolt_per_K": {"300 K": [705, 507, 310, 128], "600 K": [781, 583, 385, 190], "900 K": [824, 626, 428, 231]}, "seebeck_coefficient_by_axis_microvolt_per_K": {"a": {"300 K": [753, 555, 357, 167], "600 K": [832, 634, 436, 241], "900 K": [874, 676, 477, 280]}, "c": {"300 K": [745, 547, 349, 159], "600 K": [812, 613, 415, 218], "900 K": [847, 649, 451, 253]}}, "conductivity_over_relaxation_time_1e18_per_ohm_m_s": {"300 K": [0.0099, 0.099, 0.99, 9.3], "600 K": [0.0076, 0.076, 0.76, 7.2], "900 K": [0.0057, 0.057, 0.57, 5.5]}, "conductivity_over_relaxation_time_by_axis_1e18_per_ohm_m_s": {"a": {"300 K": [0.0091, 0.091, 0.91, 8.6], "600 K": [0.0073, 0.073, 0.72, 6.9], "900 K": [0.0057, 0.057, 0.57, 5.5]}, "c": {"300 K": [0.012, 0.12, 1.1, 11], "600 K": [0.0083, 0.083, 0.82, 7.7], "900 K": [0.0058, 0.058, 0.58, 5.5]}}, "fermi_level_below_the_valence_band_top_eV": {"300 K": [-0.17, -0.11, -0.05, 0.03], "600 K": [-0.39, -0.27, -0.15, -0.02], "900 K": [-0.63, -0.46, -0.28, -0.09]}, "conductivity_mass_in_electron_masses": {"300 K": [2.8, 2.8, 2.9, 3.0], "600 K": [3.7, 3.7, 3.7, 3.9], "900 K": [4.9, 4.9, 4.9, 5.1]}, "seebeck_mass_in_electron_masses": {"300 K": [7.3, 7.3, 7.3, 6.9], "600 K": [6.5, 6.5, 6.5, 6.3], "900 K": [5.9, 5.9, 5.9, 5.8]}, "highest_power_factor_over_relaxation_time_1e10_W_per_m_K2_s": {"300 K": 25, "600 K": 39, "900 K": 40}, "doping_at_that_power_factor_per_cm3": {"300 K": 1e+21, "600 K": 1e+21, "900 K": 1e+21}, "seebeck_coefficient_at_that_power_factor_microvolt_per_K": {"300 K": 167, "600 K": 233, "900 K": 271}, "gap_of_these_bands_eV": 5.43}, "ground_state": {"method": "r²SCAN", "program": "dft", "energy_above_hull_meV_per_atom": 0, "magnetic_order": "none"}, "notes_on_the_results": {"notes": ["The bands are r²SCAN's, corrected by a fit to HSE06's own levels at 42 k-points. Near the edges the fit misses a point that is left out of it by about 5 meV, on average.", "The bands have a gap of 5.43 eV, against a gap of 4.21 eV in r²SCAN with spin–orbit coupling.", "Within 0.3 eV of their top, the valence bands have maxima at the zone-boundary point k = (0.5, 0, 0.5) (3 valleys), at Γ (one valley), at a point near k = (0, 0.1, 0.55) (2 valleys, 0.09 eV lower), at a point near k = (0, 0, 0.57) (2 valleys, 0.11 eV lower) and further off at other points. Here k is in the reciprocal axes of the conventional cell. Valleys with a barrier of under 15 meV between them count as one.", "The highest power factor is sought among the dopings of 10¹⁷ to 10²¹ per cm³ that give the coefficient the carriers' own sign, and leave the Fermi level within 0.5 eV of the gap. At 600 and 900 K it is still rising at one of those limits."], "on_the_method": {"known_error": "In our only tests with gaps over 1 eV in r²SCAN, on three oxides and TiCoSb, whose gaps reach 2.2 eV, it fell short of all 14 measured coefficients, typically by a third."}}, "run_times": {"this_property": ["r²SCAN+SOC single point with band energies, 5 runs (11 atoms, 100 k-points): from 9 s (bands at 12 k-points) to 18 s (bands at 85 k-points) on 16 vCPUs (AMD EPYC), summing to 65 s.", "Gaussian-process model of a hybrid's correction to the bands, 3 runs: 1 to 2 s each on 4 vCPUs, summing to 4 s.", "HSE06+SOC single point with band energies, 2 runs (11 atoms, 54 k-points, light settings): 1.7 min (bands at 18 k-points) and 1.8 min (bands at 12 k-points) on 16 vCPUs (AMD EPYC).", "BoltzTraP2, band interpolation and Boltzmann transport (11 atoms, 14 bands, 146 irreducible k-points): 7 s on 4 vCPUs (Intel Xeon).", "BoltzTraP2, band interpolation and search for valleys (11 atoms, 14 bands, 146 irreducible k-points): 3 s on 4 vCPUs (Intel Xeon).", "Together these used 75 vCPU-minutes."]}}